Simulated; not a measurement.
{"defect": "a vacancy of S", "passivant": "Cl", "place": "1.5 Å into the monolayer MoS₂ from interface 1, monolayer MoS₂ under amorphous HfO₂", "stack": "amorphous HfO₂ on monolayer MoS₂", "series": ["the passivants of one S vacancy (at S7, a vacancy of S) in a stack of amorphous HfO₂ on monolayer MoS₂, by the passivant", "Cl, at the vacancy that S7 leaves in a stack of amorphous HfO₂ on monolayer MoS₂, and in stacks of the same bonding, by the sheet's metal"], "model": "The clean cell has 198 atoms and is 12.7 × 11.0 Å in the plane. It repeats 6 Å of monolayer MoS₂ and 13 Å of amorphous HfO₂, with no vacuum. The periodic stack alternates unstrained monolayer MoS₂ with amorphous HfO₂, whose outermost O atoms are 11 Å apart, across van der Waals gaps. One S atom has a weak bond of 2.9 Å to an exposed Hf. The oxide's faces have 2.9 hydroxyl groups per nm². The oxide was melted and quenched alone, between flat walls, on the learned potential NEP89, and then annealed on the learned potential PET-MAD, while a restraint kept the film from polarising along the normal. This one was chosen from 8 that r²SCAN+rVV10 relaxed, by their energies, gaps, built-in fields and odd coordinations. r²SCAN+rVV10 aged it by keeping whichever of 252 local disturbances lowered it without ordering the glass further, and relaxed its atoms and its period. It is one model of many possible local structures.", "method": "Plane-wave PAW DFT in our DFT code, with waves that fade out about a cutoff of 510 eV and end at 561, the one k-point (¼, ¼, ¼) and 0.01 eV of Gaussian smearing. The meta-GGA r²SCAN and the screened hybrid HSE06 each relaxed all the atoms, at a fixed lattice. In this stack r²SCAN has rVV10 and HSE06 has D3(BJ), and the others have no dispersion. In the model that corrects for periodic images, the sheet has its bulk crystal's permittivities over one layer's spacing, and a further 0.6 Å of vacuum, with smoothed edges, parts it from the insulator on each side. That width was fitted to the far atoms' potentials in 58 charged states of such stacks with glasses, and in five with h-BN. The learned potential PET-MAD, which knows no charge, relaxed 48 starts of the bare defect and 42 with the passivant, and proposed their forms. Rough neutral single points, and then the relaxed states' orbitals, suggested which charges could be stable with the Fermi level between about -0.2 and 2.4 eV on HSE06's scale below. No charge past ±4 was tried, nor past ±2 in a cell that differs from the clean one only by an O atom or an added H. r²SCAN relaxed the likeliest forms, and any that were built by rule, with the charge +4, +3, +2, +1, 0, −1, −2, −3 or −4 when bare and +1, 0, −1, −2, −3 or −4 with the passivant. In each charge that the bare defect or the passivated one held, it also relaxed any new form among the lowest two that another learned potential found from those forms and 32 or more distortions. For the bare and the passivated defect that search had two rounds, whose starts and forms are counted together, repeats included. The second had more and other distortions, and handed up to twice as many forms to r²SCAN. Where the sheet had slid so far as to carry the defect to another site, a further start had it put back. HSE06 relaxed the lowest of them, and further starts. Each charge's lowest state was then solved again with a free spin and a search for lower electronic states. A charge counts only if it stays at the defect, and its periodic images are removed by this study's own solution of Komsa and Pasquarello's model for layered dielectrics. The single points are only of the charges that HSE06 holds. So small a cell can't show a shallow level. A layer's band edges are calculated apart, in the same functional on a k-mesh, and lined up by the potential at its inner atoms. They are the bulk material's, and lack a thin layer's confinement, though a monolayer's are those of the lone sheet. A crystal's have r²SCAN's shift from spin–orbit coupling, which nothing else has, and a glass's lie in the tails of its bands. No energy has vibrations or temperature.", "known_errors": "Against 10 measured activation energies of H₂'s reaction with dangling bonds and of the H's loss, with zero-point terms, HSE06 was 0.35 eV off on average (16% of their size). That missed our marks, but beat predicting no change between like cases. The others' mean misses were: HISS 0.36 eV (17%), r²SCAN 0.39 eV (18%). At the Si and Ge of a channel, its barriers counted from H₂ in the gas were on average 0.33 eV too low (21%), and its energies to free an H atom 0.48 eV too high (18%). Some of the measured barriers count from H₂ dissolved in the oxide, which could move that first error by 0.1 eV (6%) either way. Those are all in Si, SiGe, SiC or SiO₂, and no other material's, passivant's or step's energy was checked. r²SCAN's anharmonic X–H stretches were on average 2.6% from 12 measured ones, some of them on free surfaces. That failed our check, as it did no better between like cases than predicting no change. Against 10 measured levels of dangling bonds at Si and SiC under SiO₂, HSE06 was 0.58 eV off on average (28% of the gap). That failed our check, as it did no better between like cases than predicting no change. On Si its +1/0 levels were on average 0.31 eV too low (28%), and its 0/−1 levels 0.13 eV too high (12%). On SiC those of a C adatom over a second-layer C, which may not be the measured centre, were 2.01 eV too high (62%). Against 46 measured levels of main-group defects in bulk crystals, placed in the middle of such stacks' channels, HSE06 gave a value for 43, and was 0.13 eV off on average (7% of the gap). That missed our marks, but beat predicting no change between like cases. Against 24 measured levels of transition metals placed likewise, HSE06 was 0.18 eV off on average (13% of the gap). That passed our check. Against 9 measured levels in insulators, which are less surely assigned, HSE06 gave a value for 7, and was 0.54 eV off on average (8% of the insulator's calculated gap), mostly too low. That missed our marks, but beat predicting no change between like cases. Against 36 measured valence offsets at insulators, HSE06 was 0.73 eV off on average (36% of their size), mostly too low. That missed our marks, but beat predicting no change between like cases. HSE06's isotropic hyperfine couplings were a median of 22% from 9 measured ones. That missed our marks, but beat predicting no change between like cases. A 4×4 k-mesh moved r²SCAN's formation energies of seven defects by up to 0.03 eV (about 1%) in a stack on Si that is 12 Å wide, and a Si vacancy's by 0.18 eV (about 5%) in one of 11 Å. The search for forms had one round unless the method says two, and it can miss a lower one, above all in a glass. After one round, a harder search put some charge over 0.1 eV lower in r²SCAN in 18 of 70 random defects, by 0.55 eV on average (19% of those formation energies) and up to 1.3. After two, a third round did so in 8 of 50 others, by 0.47 eV on average (23% of those formation energies) and up to 1.0. A state with fewer than two unpaired electrons had our DFT code's light search for lower electronic states, and its standard one lowered none of 180 such states. In 139 defects, VASP's r²SCAN levels on the same structures differed by 0.02 eV on average (0.8% of the first layer's HSE06 gap). In 73 cases drawn at random, a wider search from another seed found a passivated form over 0.1 eV lower in r²SCAN for 21, by up to 3.44 eV (74% of its binding energy). In 69 cases, VASP's r²SCAN binding energy on the same structures differed by 0.03 eV on average (0.5%).", "notes": ["Bare: In r²SCAN charge −1 lies 0.12 eV lower, by its relaxation alone, once the defect has moved to a site nearby, which isn't counted here.", "Bare: HSE06's charge −1 has opposed spins, and is a broken-symmetry state.", "With the passivant: In r²SCAN charge −3 lies 1.51 eV lower, by its relaxation alone, once the defect has moved to a site nearby, which isn't counted here.", "With the passivant: HSE06's charge −2 has opposed spins, and is a broken-symmetry state.", "With the passivant: At a level outside the gap of monolayer MoS₂, one of the two charges would in time give its carrier to those bands. It stays at the defect here, since this thin cell's gap is wider or its own atoms hold it."], "conventions": "Edges, levels and orbitals count from each functional's own valence edge of monolayer MoS₂, where that layer comes nearest to the bare defect. A built-in field makes that edge vary with depth, which moves any energy that changes the charge. A binding energy is what it takes to remove the passivant, and a reaction energy is negative where passivation gives energy off. An energy at an edge or at mid-gap has the Fermi level there in monolayer MoS₂, and each defect in its lowest held charge. Atoms keep their numbers in the clean stack, added ones follow those, and z runs across the layers. Each near atom is at its periodic image nearest the defect, so a bond may cross the cell's edge. An IAO charge is an atom's charge in our DFT code's intrinsic atomic orbitals.", "band_edges_eV": {"HSE06": {"monolayer MoS₂": {"valence": 0.0, "conduction": 2.12}, "amorphous HfO₂": {"valence": -0.82, "conduction": 4.74}}, "HISS": {"monolayer MoS₂": {"valence": 0.0, "conduction": 2.14}, "amorphous HfO₂": {"valence": -1.25, "conduction": 5.1}}, "TASK": {"monolayer MoS₂": {"valence": 0.0, "conduction": 1.76}, "amorphous HfO₂": {"valence": -0.36, "conduction": 4.96}}, "r²SCAN": {"monolayer MoS₂": {"valence": 0.0, "conduction": 1.73}, "amorphous HfO₂": {"valence": -0.41, "conduction": 4.0}}}, "binding_energy_eV": {"against a free Cl atom": {"with both in charge +1": {"HSE06": 5.2, "HISS": 4.6}, "with both in charge 0": {"HSE06": 3.73, "HISS": 3.28, "r²SCAN": 3.42}, "with both in charge −1": {"HSE06": 3.11, "HISS": 2.6, "r²SCAN": 2.86}, "with both in charge −2": {"HSE06": 2.59, "HISS": 1.98, "r²SCAN": 2.55}, "at the valence edge": {"HSE06": 5.2, "HISS": 4.6, "r²SCAN": 4.88}, "at mid-gap": {"HSE06": 4.33, "HISS": 3.74, "r²SCAN": 4.02}, "at the conduction edge": {"HSE06": 2.98, "HISS": 2.36, "r²SCAN": 2.99}}}, "reaction_energy_at_mid-gap_eV": {"exchanging atoms with Cl₂ molecules": {"HSE06": -3.02, "HISS": -2.53, "r²SCAN": -2.71}, "from HCl, giving off 1/2 H₂": {"HSE06": -2.04, "HISS": -1.52, "r²SCAN": -1.75}}, "effect on the gap of monolayer MoS₂": {"bare, it has a deep level in the gap; with the passivant, it has a deep level in the gap": ["HSE06", "HISS", "TASK", "r²SCAN"]}, "lowest_held_charges_as_the_Fermi_level_rises_through_that_gap": {"bare": {"HSE06": ["+1", "0", "−1", "−2"], "HISS": ["+1", "0", "−1", "−2"], "TASK": ["+1", "0", "−1"], "r²SCAN": ["0", "−1"]}, "passivated": {"HSE06": ["+1", "0", "−1"], "HISS": ["+1", "0", "−1"], "TASK": ["+1", "0"], "r²SCAN": ["+1", "0"]}}, "charge_transition_levels_eV": {"bare": {"+1/0": {"HSE06": 0.19, "HISS": 0.22, "TASK": 0.19}, "0/−1": {"HSE06": 1.43, "HISS": 1.18, "TASK": 1.46, "r²SCAN": 1.3}, "−1/−2": {"HSE06": 1.99, "HISS": 1.91, "TASK": 2.01, "r²SCAN": 1.82}}, "passivated": {"+1/0": {"HSE06": 1.66, "HISS": 1.53, "TASK": 1.62, "r²SCAN": 1.46}, "0/−1": {"HSE06": 2.06, "HISS": 1.87, "TASK": 2.05, "r²SCAN": 1.86}, "−1/−2": {"HSE06": 2.51, "HISS": 2.53, "TASK": 2.35, "r²SCAN": 2.13}}}, "agreement_of_the_functionals": {"spread_of_the_binding_energy_at_mid-gap": "0.59 eV, or 14% of HSE06's binding energy", "all_give_the_reaction_with_the_elements_one_sign": true}, "bare_at_mid-gap_in_HSE06": [{"charge": "0", "net_spin_moment_mu_B": 0, "atoms": [{"atom": "Mo20", "bonds_angstrom": {"S8": 2.354, "S11": 2.37, "S22": 2.374, "S21": 2.376, "S10": 2.379}, "iao_charge": 0.38, "iao_charge_in_the_clean_stack": 0.41}, {"atom": "Mo6", "bonds_angstrom": {"S8": 2.355, "S3": 2.372, "S2": 2.374, "S28": 2.376, "S27": 2.381}, "iao_charge": 0.38, "iao_charge_in_the_clean_stack": 0.41}, {"atom": "Mo17", "bonds_angstrom": {"S8": 2.357, "S40": 2.366, "S18": 2.378, "S19": 2.38, "S39": 2.389}, "iao_charge": 0.37, "iao_charge_in_the_clean_stack": 0.41}], "distances_across_the_defect_angstrom": {"Mo20–Mo17": 3.08, "Mo6–Mo17": 3.08, "Mo20–Mo6": 3.09}, "largest_move_of_a_host_atom_angstrom": {"within 5 Å": 0.12, "beyond": 0.08}, "localised_orbitals": [{"eV": -0.14, "spin": "both", "filling": 1.0, "share_on_the_near_atoms": 0.52, "largest_shares": {"Mo17": 0.11, "Mo6": 0.11, "Mo20": 0.1, "S8": 0.05}}, {"eV": 1.78, "spin": "both", "filling": 0.0, "share_on_the_near_atoms": 0.73, "largest_shares": {"Mo17": 0.24, "Mo20": 0.17, "Mo6": 0.17}}, {"eV": 1.82, "spin": "both", "filling": 0.0, "share_on_the_near_atoms": 0.75, "largest_shares": {"Mo6": 0.22, "Mo20": 0.21, "Mo17": 0.14}}], "included_correction_for_periodic_images_eV": 0.0}], "passivated_in_HSE06": [{"charge": "+1", "net_spin_moment_mu_B": 0, "atoms": [{"atom": "Cl199", "bonds_angstrom": {"Mo20": 2.453, "Mo17": 2.453, "Mo6": 2.456}, "bond_angles_degrees": [81.6, 81.8, 81.9], "iao_charge": -0.04}], "new_bonds_angstrom": {"Mo6–Cl199": 2.46, "Mo17–Cl199": 2.45, "Mo20–Cl199": 2.45}, "largest_move_of_a_host_atom_angstrom": {"within 5 Å": 0.09, "beyond": 0.16}, "included_correction_for_periodic_images_eV": 0.03, "near_atoms_angstrom": {"Cl199": [0.02, -0.03, -0.11], "Mo20": [0.02, 1.83, -1.71], "Mo6": [-1.59, -0.96, -1.71], "Mo17": [1.62, -0.95, -1.71], "O160": [-1.97, 0.55, 2.35], "S10": [-1.57, 2.74, -0.19], "S2": [-3.19, -0.05, -0.2], "S21": [1.63, 2.74, -0.21], "S18": [3.21, -0.02, -0.2], "S8": [0.01, -0.03, -3.22], "S27": [-1.58, -2.8, -0.2], "S39": [1.63, -2.79, -0.19], "O124": [0.71, -0.37, 3.4], "Hf69": [-1.37, -0.95, 3.48], "O183": [0.87, 2.42, 2.95], "O178": [-0.15, -2.65, 2.98], "Mo9": [-3.14, 1.79, -1.73]}}, {"charge": "0", "net_spin_moment_mu_B": 1, "atoms": [{"atom": "Cl199", "bonds_angstrom": {"Mo20": 2.46, "Mo6": 2.466, "Mo17": 2.744}, "bond_angles_degrees": [77.3, 77.5, 81.3], "iao_charge": -0.17}, {"atom": "Mo17", "bonds_angstrom": {"S40": 2.355, "S8": 2.362, "S19": 2.368, "S18": 2.39, "S39": 2.404, "Cl199": 2.744}, "iao_charge": 0.43, "iao_charge_in_the_clean_stack": 0.41}], "new_bonds_angstrom": {"Mo6–Cl199": 2.47, "Mo17–Cl199": 2.74, "Mo20–Cl199": 2.46}, "largest_move_of_a_host_atom_angstrom": {"within 5 Å": 0.22, "beyond": 0.14}, "hirshfeld_spins": {"Mo17": 0.69}, "hyperfine_couplings_MHz": [{"atom": "Mo17", "isotope": "Mo-95", "isotropic": 75.6, "principal_values": [44.0, 61.6, 121.2]}, {"atom": "Cl199", "isotope": "Cl-35", "isotropic": 33.4, "principal_values": [13.8, 14.5, 71.9]}, {"atom": "Mo6", "isotope": "Mo-95", "isotropic": 11.6, "principal_values": [4.7, 12.4, 17.7]}, {"atom": "Mo20", "isotope": "Mo-95", "isotropic": 11.2, "principal_values": [4.6, 12.1, 16.9]}], "localised_orbitals": [{"eV": 1.11, "spin": "up", "filling": 1.0, "share_on_the_near_atoms": 0.76, "largest_shares": {"Mo17": 0.38, "Cl199": 0.12, "Mo6": 0.07, "Mo20": 0.07}}], "included_correction_for_periodic_images_eV": 0.0}, {"charge": "−1", "net_spin_moment_mu_B": 2, "atoms": [{"atom": "Cl199", "bonds_angstrom": {"Mo6": 2.525, "Mo17": 2.543, "Mo20": 2.759}, "bond_angles_degrees": [75.6, 77.0, 83.0], "iao_charge": -0.25}, {"atom": "Mo20", "bonds_angstrom": {"S22": 2.36, "S11": 2.36, "S8": 2.372, "S21": 2.39, "S10": 2.394, "Cl199": 2.759}, "iao_charge": 0.43, "iao_charge_in_the_clean_stack": 0.41}, {"atom": "Mo17", "bonds_angstrom": {"S19": 2.362, "S18": 2.37, "S40": 2.389, "S39": 2.407, "S8": 2.411, "Cl199": 2.543}, "iao_charge": 0.42, "iao_charge_in_the_clean_stack": 0.41}, {"atom": "Mo6", "bonds_angstrom": {"S3": 2.36, "S2": 2.373, "S27": 2.391, "S28": 2.391, "S8": 2.416, "Cl199": 2.525}, "iao_charge": 0.42, "iao_charge_in_the_clean_stack": 0.41}], "new_bonds_angstrom": {"Mo6–Cl199": 2.52, "Mo17–Cl199": 2.54, "Mo20–Cl199": 2.76}, "largest_move_of_a_host_atom_angstrom": {"within 5 Å": 0.14, "beyond": 0.17}, "hirshfeld_spins": {"Mo20": 0.72, "Mo17": 0.62, "Mo6": 0.52, "Mo38": -0.15}, "hyperfine_couplings_MHz": [{"atom": "Mo20", "isotope": "Mo-95", "isotropic": 40.0, "principal_values": [25.1, 31.6, 63.3]}, {"atom": "Mo17", "isotope": "Mo-95", "isotropic": 33.9, "principal_values": [18.8, 32.3, 50.6]}, {"atom": "Mo6", "isotope": "Mo-95", "isotropic": 27.6, "principal_values": [16.6, 25.6, 40.7]}, {"atom": "Cl199", "isotope": "Cl-35", "isotropic": 21.6, "principal_values": [4.8, 26.7, 33.4]}], "localised_orbitals": [{"eV": 1.51, "spin": "up", "filling": 1.0, "share_on_the_near_atoms": 0.75, "largest_shares": {"Mo20": 0.39, "Cl199": 0.11, "Mo6": 0.08, "Mo17": 0.06}}, {"eV": 1.73, "spin": "up", "filling": 1.0, "share_on_the_near_atoms": 0.77, "largest_shares": {"Mo17": 0.28, "Mo6": 0.24, "Cl199": 0.07}}], "included_correction_for_periodic_images_eV": -0.01}, {"charge": "−2", "net_spin_moment_mu_B": 1, "atoms": [{"atom": "Cl199", "bonds_angstrom": {"Mo17": 2.478, "Mo20": 2.959, "Mo6": 2.978}, "bond_angles_degrees": [66.5, 68.0, 68.1], "iao_charge": -0.39}, {"atom": "Mo20", "bonds_angstrom": {"S22": 2.361, "S8": 2.361, "S11": 2.361, "S10": 2.396, "S21": 2.405, "Cl199": 2.959}, "iao_charge": 0.4, "iao_charge_in_the_clean_stack": 0.41}, {"atom": "Mo6", "bonds_angstrom": {"S8": 2.359, "S3": 2.362, "S28": 2.369, "S2": 2.386, "S27": 2.408, "Cl199": 2.978}, "iao_charge": 0.4, "iao_charge_in_the_clean_stack": 0.41}, {"atom": "Mo17", "bonds_angstrom": {"S8": 2.382, "S40": 2.401, "S18": 2.41, "S39": 2.417, "S19": 2.422, "Cl199": 2.478}, "iao_charge": 0.43, "iao_charge_in_the_clean_stack": 0.41}], "new_bonds_angstrom": {"Mo6–Cl199": 2.98, "Mo17–Cl199": 2.48, "Mo20–Cl199": 2.96}, "largest_move_of_a_host_atom_angstrom": {"within 5 Å": 0.31, "beyond": 0.51}, "hirshfeld_spins": {"Mo20": 0.8, "Mo6": 0.79, "Mo17": -0.47, "Cl199": 0.15}, "hyperfine_couplings_MHz": [{"atom": "Mo20", "isotope": "Mo-95", "isotropic": 54.0, "principal_values": [21.2, 43.5, 97.3]}, {"atom": "Mo6", "isotope": "Mo-95", "isotropic": 52.0, "principal_values": [19.4, 41.6, 95.0]}, {"atom": "Cl199", "isotope": "Cl-35", "isotropic": 58.2, "principal_values": [27.5, 66.3, 80.9]}, {"atom": "Mo17", "isotope": "Mo-95", "isotropic": -18.4, "principal_values": [-49.3, -27.1, 21.1]}], "localised_orbitals": [{"eV": 1.64, "spin": "up", "filling": 1.0, "share_on_the_near_atoms": 0.77, "largest_shares": {"Mo20": 0.26, "Mo6": 0.26, "Cl199": 0.1}}, {"eV": 1.72, "spin": "up", "filling": 1.0, "share_on_the_near_atoms": 0.75, "largest_shares": {"Mo6": 0.21, "Mo20": 0.2, "Cl199": 0.15, "Mo17": 0.06}}, {"eV": 2.0, "spin": "down", "filling": 1.0, "share_on_the_near_atoms": 0.48, "largest_shares": {"Mo17": 0.28, "Mo29": 0.14, "Mo45": 0.12, "S18": 0.04}}], "included_correction_for_periodic_images_eV": 0.0}], "higher_forms_with_the_passivant": {"charge −1": {"HSE06": [{"eV_higher": 0.17, "net_spin_moment_mu_B": 0, "new_bonds_angstrom": {"Mo6–Cl199": 2.48, "Mo17–Cl199": 2.49}}], "r²SCAN": [{"eV_higher": 0.06, "net_spin_moment_mu_B": 0, "new_bonds_angstrom": {"Mo6–Cl199": 2.51, "Mo17–Cl199": 2.53}}, {"eV_higher": 0.09, "net_spin_moment_mu_B": 0, "new_bonds_angstrom": {"Mo6–Cl199": 2.51, "Mo20–Cl199": 2.52}}]}, "charge −2": {"HSE06": [{"eV_higher": 0.05, "net_spin_moment_mu_B": 1, "new_bonds_angstrom": {"Mo6–Cl199": 2.51, "Mo17–Cl199": 2.48}}], "r²SCAN": [{"eV_higher": 0.06, "net_spin_moment_mu_B": 1, "new_bonds_angstrom": {"Mo6–Cl199": 2.58, "Hf69–Cl199": 2.99, "Hf77–O160": 2.76}}, {"eV_higher": 0.1, "net_spin_moment_mu_B": 1, "new_bonds_angstrom": {"Mo6–Cl199": 2.58, "Mo20–Cl199": 2.56}}]}}, "run_times": ["r²SCAN relaxation in our DFT code, 53 runs (197 to 198 atoms): 98 to 1,649 s each on 16 vCPUs (AMD EPYC, AMD EPYC 9755, Intel Xeon).", "search of the defect's forms with the learned potential PET-MAD, 4 runs (197 to 198 atoms): 70 to 238 s each on 16 vCPUs (AMD EPYC, Intel Xeon).", "r²SCAN single point with a search for lower states in our DFT code, 6 runs (197 to 198 atoms): 331 to 1,085 s each on 16 vCPUs (AMD EPYC, Intel Xeon).", "r²SCAN rough single points on the proposed forms in our DFT code, 5 runs (197 to 198 atoms): 55 to 182 s each on 16 vCPUs (AMD EPYC).", "relaxations with a learned potential, and not DFT, 18 runs (197 to 198 atoms): 3 to 18 s each on one shared H100.", "HSE06 relaxation in our DFT code (198 atoms): 648 s on 16 vCPUs (AMD EPYC).", "HSE06 single point with a search for lower states in our DFT code, 5 runs (197 to 198 atoms): 58 to 150 s each on one H200.", "HSE06 relaxation in our DFT code, 7 runs (197 to 198 atoms): 24 to 48 s each on one H200.", "HSE06 relaxation in our DFT code, 8 runs (197 to 198 atoms): 23 to 81 s each on one H100.", "HISS single point with a search for lower states in our DFT code, 5 runs (197 to 198 atoms): 87 to 217 s each on one H200.", "HISS single point with a search for lower states in our DFT code, 4 runs (198 atoms): 92 to 214 s each on one H100.", "TASK single point with a search for lower states in our DFT code, 6 runs (197 to 198 atoms): 391 to 1,031 s each on 16 vCPUs (AMD EPYC).", "r²SCAN relaxation in our DFT code, 6 runs (198 atoms): 16 to 36 s each on one H100.", "r²SCAN single point with a search for lower states in our DFT code, 4 runs (198 atoms): 23 to 37 s each on one H100.", "HSE06 single point with a search for lower states in our DFT code, 4 runs (198 atoms): 57 to 135 s each on one H100.", "TASK single point with a search for lower states in our DFT code, 3 runs (198 atoms): 22 to 42 s each on one H100."]}